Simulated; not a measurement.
{"formula": "TaPd7", "space_group": "I4/mmm", "property": "plasma frequency and Fermi velocity", "method": {"name": "r²SCAN", "program": "The DFT code and BoltzTraP2 26.3.1", "known_error": "In our tests on 28 metals, its plasma frequencies missed the measured ones by 13% in the median and were mostly too high, most of all in the magnets Fe and FeSn, at 1.7 and 2.6 times the measured."}, "notes": ["BoltzTraP2 interpolated the bands from 387 irreducible k-points. The sums over the Fermi surface are at 300 K, without spin–orbit coupling. The plasma frequency is Drude's, unscreened. All electrons are taken to have one mean free path λ, which isn't calculated. Correlations that make electrons heavier are left out."], "values": {"plasma_frequency_eV": 3.83, "rms_fermi_velocity_1e5_m_per_s": 5.06, "resistivity_times_mean_free_path_1e-16_ohm_m2": 18.2, "lowest_plasma_frequency_eV": 3.67, "highest_plasma_frequency_eV": 3.91, "resistivity_times_mean_free_path_along_best_axis_1e-16_ohm_m2": 17.7, "resistivity_times_mean_free_path_along_worst_axis_1e-16_ohm_m2": 19.2}, "structure": {"cell": {"a": 3.951, "c": 15.467}, "sites": [["Ta", "2a", 0, 0, 0], ["Pd", "2b", 0, 0, 0.5], ["Pd", "4e", 0, 0, 0.2518], ["Pd", "8g", 0, 0.5, 0.1208]], "relaxed_in": "r²SCAN", "starting_structure": "a calculated one from the Alexandria database"}, "ground_state": {"method": "r²SCAN", "program": "dft", "energy_above_hull_meV_per_atom": 20, "magnetic_order": "none"}, "notes_on_the_results": {"notes": ["The plasma frequency is 3.91 eV in the ab plane and 3.67 along c, with a root mean square of 3.83. On their own k-mesh, these sums have 0.33 states per eV and atom at the Fermi level.", "The resistivity times λ is 17.7 × 10⁻¹⁶ Ω m² in the ab plane and 19.2 along c, with a harmonic mean of 18.2."]}, "run_times": {"this_property": ["r²SCAN single point with band energies, 2 runs (8 atoms, 400 k-points): 9 s (bands at 65 k-points) and 13 s (bands at 161 k-points) on 4 vCPUs (AMD EPYC).", "r²SCAN single point with band energies, 3 runs (8 atoms, 400 k-points): from 10 s (bands at 320 k-points) to 14 s (bands at 387 k-points) on 16 vCPUs (AMD EPYC), summing to 36 s.", "BoltzTraP2, band interpolation and Boltzmann transport, 3 runs (8 atoms, 8 bands): from 5 s (65 irreducible k-points) to 8 s (387 irreducible k-points) on 4 vCPUs (AMD EPYC), summing to 19 s.", "Together these used 12 vCPU-minutes."]}}